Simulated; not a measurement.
{"formula": "Ca3Ru4Sn4", "space_group": "I-43m", "property": "optical response and colour of a metal", "method": {"name": "r²SCAN", "program": "dft", "known_error": "In our tests on 21 metals, its reflectance near 633 nm missed the measured one by 4 percentage points in the median, but by 19 to 28 in copper, TiN and AuAl₂, and in an earlier test by 38 in VN."}, "notes": ["The spectrum is that of independent particles, without local fields or spin–orbit coupling. The free electrons' damping isn't calculated, but taken as 0.1 eV. The transitions between bands are smeared by 0.1 eV, and their lifetimes, which would smooth peaks and dips, are left out.", "A reflectance is a flat surface's at normal incidence, and the colour is that of its mirror reflection in daylight. They and ε are means over polarisations. The film is free-standing and has that mean ε, and the sunlight is AM1.5G. The sphere is far smaller than the wavelength, and a value for a range is a mean over photon energy. The dip is the lowest clear local minimum from 390 to 750 nm, and its place is only rough.", "The lowest plasmon is taken as the first energy at which ε₁ rises through zero with an ε₂ under 2, or under 5 if that zero is sharp. The strongest peak of energy loss can lie far higher. Over 8 eV ε₁ often grazes zero, so the plasmon can be many eV wide, and another zero could have counted. Its energy hasn't been tested against measurement."], "structure": {"cell": {"a": 7.99}, "sites": [["Ca", "6b", 0, 0.5, 0.5], ["Ru", "8c", 0.1197, 0.1197, 0.1197], ["Sn", "8c", 0.3039, 0.3039, 0.3039]], "relaxed_in": "r²SCAN", "starting_structure": "a calculated one from the Alexandria database"}, "values": {"unscreened_plasma_energy_of_free_electrons_eV": 2.2, "lowest_plasmon_eV": 12.02, "interband_onset_eV": null, "reflectance_percent": {"450 nm": 45, "550 nm": 38, "633 nm": 49, "650 nm": 50}, "permittivity_at_633_nm": {"ε1": -1.0, "ε2": 14}, "dip_in_reflectance": {"wavelength_nm": 560, "reflectance_percent": 36}, "interband_ε2": {"0.5 eV": 66, "0.75 eV": 32, "1 eV": 31, "1.25 eV": 21, "1.5 eV": 16, "2 eV": 13, "3 eV": 11, "5 eV": 6.2}, "plasmonic_quality_−ε1/ε2_at_633_nm": 0.07, "colour_CIELAB": {"L*": 70, "a*": 6, "b*": -4, "C*": 8}, "sunlight_absorbed_by_an_opaque_piece_percent": 49, "daylight_through_a_10_nm_film_percent": 37, "absorption_of_a_small_sphere_in_water_um2_per_um3": {"400 to 700 nm": 17, "700 to 1350 nm": 7.2}, "mean_interband_ε2_from_800_to_2500_nm": 30}, "ground_state": {"method": "r²SCAN", "program": "dft", "energy_above_hull_meV_per_atom": 73, "magnetic_order": "none"}, "notes_on_the_results": {"notes": ["The mean ε₁ first rises through zero at 0.88 eV, but with an ε₂ of 28 that is too damped to count as a plasmon. The lowest zero that is sharp, or has little loss, is the plasmon at 12.02 eV.", "Up to 8 eV, the mean ε₂ of the transitions between bands has a local peak of 14 at 2.8 eV. It is already over 1 at 0.3 eV, the lowest energy that is looked at, so no onset is given. A clear window, in which it stays under 1 just above the plasmon, is looked for only where the plasmon lies under 5 eV.", "Between 0.5 and 5 eV, a small sphere of it in water absorbs with its most prominent peak at 4.04 eV, where its cross-section for each volume is 39 μm² per μm³ and ε is 0.33 + 9.5i. By 5 eV that cross-section has risen further, to 84. The sphere's plasmon needs ε₁ near −3.5 and a small ε₂."]}, "run_times": {"this_property": ["r²SCAN single point with independent-particle optics (11 atoms, 7×7×7 k-mesh, 183 bands, k·p interpolation between the k-points): 72 s on 4 vCPUs (AMD EPYC)."]}}